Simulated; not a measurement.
{"formula": "Ga2TeSe2", "space_group": "I4_1md", "property": "shifts of the vibrations at Γ with pressure", "method": {"name": "harmonic modes at Γ, from force constants by displacements in r²SCAN+rVV10, in cells with 2% less and more volume, with the shape and atoms relaxed", "program": "The DFT code, with our own scripts for the modes and their slopes", "known_error": "In our tests on 14 insulators without moments, half of 62 measured slopes, all under 10 cm⁻¹ per GPa, were met within 0.4, and nine in ten within 1.1."}, "notes": ["A Grüneisen parameter is −d ln ν/d ln V, and a slope is that times the frequency over the bulk modulus, both at zero pressure and 0 K.", "Under 50 cm⁻¹ neither a Grüneisen parameter nor a slope counts as a value, since a small error in the forces can change them much.", "In our tests, two codes' Grüneisen parameters differed by up to 0.15 for lines above 170 cm⁻¹, and mostly by up to 0.4 for those from 90 to 150, and none under 90 was compared. For a line near 90 cm⁻¹ that pressure softens fast, they were −5.9 and −4.4.", "Polar modes are taken at their transverse frequencies.", "The values leave out spin–orbit coupling.", "The remaining notes are on the crystal's structure and ground state.", "The gap in r²SCAN+rVV10 is typically 20 to 30% too narrow, by our tests.", "With spin–orbit coupling a gap in r²SCAN+rVV10 is usually too narrow, so it needn't be nearer the real one than the gap without."], "structure": {"cell": {"a": 7.279, "c": 10.672}, "sites": [["Ga", "8b", 0, 0.2252, 0], ["Te", "4a", 0, 0, 0.5994], ["Se", "8b", 0, 0.2497, 0.2256]], "relaxed_in": "r²SCAN+rVV10", "starting_structure": "a calculated one from the Materials Project"}, "values": {"highest_mode_slope_cm-1_per_GPa": 5.2, "highest_mode_gruneisen_parameter": 0.5, "least_gruneisen_parameter_of_modes_from_50_cm-1": -1.5, "modes": [{"frequency_cm-1": 47, "symmetry": "E", "allowed_in": "Raman and infrared", "gruneisen_parameter": null, "slope_cm-1_per_GPa": null, "kinetic_energy_and_motion": "Te 85%"}, {"frequency_cm-1": 53, "symmetry": "B2", "allowed_in": "Raman", "gruneisen_parameter": -1.5, "slope_cm-1_per_GPa": -2.8, "kinetic_energy_and_motion": "Se 53%, Ga 47%"}, {"frequency_cm-1": 62, "symmetry": "E", "allowed_in": "Raman and infrared", "gruneisen_parameter": 0.1, "slope_cm-1_per_GPa": 0.3, "kinetic_energy_and_motion": "Ga 45%, Te 28%, Se 27%"}, {"frequency_cm-1": 70, "symmetry": "B1", "allowed_in": "Raman", "gruneisen_parameter": 0.7, "slope_cm-1_per_GPa": 1.6, "kinetic_energy_and_motion": "Te 68%, Ga 22%"}, {"frequency_cm-1": 82, "symmetry": "E", "allowed_in": "Raman and infrared", "gruneisen_parameter": -0.1, "slope_cm-1_per_GPa": -0.2, "kinetic_energy_and_motion": "Se 63%, Ga 33%"}, {"frequency_cm-1": 94, "symmetry": "A2", "allowed_in": "neither Raman nor infrared", "gruneisen_parameter": -0.1, "slope_cm-1_per_GPa": -0.4, "kinetic_energy_and_motion": "Ga 58%, Se 42%"}, {"frequency_cm-1": 111, "symmetry": "A1", "allowed_in": "Raman and infrared", "gruneisen_parameter": 0.1, "slope_cm-1_per_GPa": 0.5, "kinetic_energy_and_motion": "Te 41%, Ga 34%, Se 25%"}, {"frequency_cm-1": 152, "symmetry": "B1", "allowed_in": "Raman", "gruneisen_parameter": 0.1, "slope_cm-1_per_GPa": 0.5, "kinetic_energy_and_motion": "Se 67%, Ga 23%"}, {"frequency_cm-1": 164, "symmetry": "A1", "allowed_in": "Raman and infrared", "gruneisen_parameter": 0.5, "slope_cm-1_per_GPa": 2.8, "kinetic_energy_and_motion": "Se 61%, Te 24%, Ga 15%"}, {"frequency_cm-1": 168, "symmetry": "E", "allowed_in": "Raman and infrared", "gruneisen_parameter": 0.5, "slope_cm-1_per_GPa": 2.9, "kinetic_energy_and_motion": "Se 56%, Te 38%"}, {"frequency_cm-1": 187, "symmetry": "B2", "allowed_in": "Raman", "gruneisen_parameter": 0.71, "slope_cm-1_per_GPa": 4.8, "kinetic_energy_and_motion": "Ga 53%, Se 47%; stretches Ga–Se"}, {"frequency_cm-1": 192, "symmetry": "A2", "allowed_in": "neither Raman nor infrared", "gruneisen_parameter": 1.07, "slope_cm-1_per_GPa": 7.4, "kinetic_energy_and_motion": "Se 58%, Ga 42%; stretches Ga–Se"}, {"frequency_cm-1": 192, "symmetry": "B1", "allowed_in": "Raman", "gruneisen_parameter": 0.38, "slope_cm-1_per_GPa": 2.6, "kinetic_energy_and_motion": "Se 56%, Ga 27%, Te 17%"}, {"frequency_cm-1": 201, "symmetry": "E", "allowed_in": "Raman and infrared", "gruneisen_parameter": 0.55, "slope_cm-1_per_GPa": 4.0, "kinetic_energy_and_motion": "Ga 59%, Se 33%; stretches Ga–Se"}, {"frequency_cm-1": 226, "symmetry": "A1", "allowed_in": "Raman and infrared", "gruneisen_parameter": 0.71, "slope_cm-1_per_GPa": 5.7, "kinetic_energy_and_motion": "Se 56%, Ga 44%; stretches Ga–Se"}, {"frequency_cm-1": 234, "symmetry": "E", "allowed_in": "Raman and infrared", "gruneisen_parameter": 0.82, "slope_cm-1_per_GPa": 6.9, "kinetic_energy_and_motion": "Ga 50%, Se 47%; stretches Ga–Se"}, {"frequency_cm-1": 249, "symmetry": "B1", "allowed_in": "Raman", "gruneisen_parameter": 0.66, "slope_cm-1_per_GPa": 5.9, "kinetic_energy_and_motion": "Ga 74%, Se 26%; stretches Ga–Se"}, {"frequency_cm-1": 259, "symmetry": "E", "allowed_in": "Raman and infrared", "gruneisen_parameter": 0.67, "slope_cm-1_per_GPa": 6.2, "kinetic_energy_and_motion": "Ga 67%, Se 28%; stretches Ga–Se"}, {"frequency_cm-1": 272, "symmetry": "B1", "allowed_in": "Raman", "gruneisen_parameter": 0.79, "slope_cm-1_per_GPa": 7.7, "kinetic_energy_and_motion": "Ga 54%, Se 40%; stretches Ga–Se"}, {"frequency_cm-1": 288, "symmetry": "A1", "allowed_in": "Raman and infrared", "gruneisen_parameter": 0.5, "slope_cm-1_per_GPa": 5.2, "kinetic_energy_and_motion": "Ga 74%, Se 21%; stretches Ga–Se and Ga–Te"}], "bulk_modulus_GPa": 28, "percent_change_of_axes_for_1_percent_of_volume": {"a": 0.29, "c": 0.42}}, "ground_state": {"method": "r²SCAN+rVV10", "program": "dft", "energy_above_hull_meV_per_atom": 0, "magnetic_order": "none"}, "notes_on_the_results": {"notes": ["A separate calculation of its harmonic spectrum, by frozen waves, found no imaginary mode at its own wavevectors."]}, "run_times": {"this_property": ["r²SCAN+rVV10 relaxation in a fixed cell, 5 runs (10 atoms, 5×5×5 k-mesh): from 11 s (3 steps) to 19 s (5 steps) on 16 vCPUs (AMD EPYC), summing to 77 s.", "r²SCAN+rVV10 finite-difference Γ-point phonons with their ground state, 3 runs (10 atoms, 75 k-points): 49 to 63 s each on 16 vCPUs (AMD EPYC), summing to 2.7 min.", "Together these used 64 vCPU-minutes."]}}